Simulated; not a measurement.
{"formula": "KHC5O4S2", "space_group": "P2_1/c", "property": "Bader charges", "method": {"name": "r²SCAN+rVV10, with Bader's analysis of the density", "program": "our DFT code", "known_error": "In our tests on over 100 crystals, our DFT code's and VASP's mean charges of an element differed by 0.01 e in the median, and by about 0.3 e at most, in perchlorates, where our DFT code's match a calculation with all the electrons."}, "notes": ["Sites are numbered by element in the order of the structure's list, and are given only where an element's atoms differ by 0.05 e or more.", "A Bader charge is not an oxidation state: in a salt it's usually smaller, and in an alloy it also counts how the atoms share the space.", "Our own script averages the atoms' charges, and gives any maximum of the density on a bond between two like atoms of a non-metal or metalloid to those atoms."], "caution": "The crystal's structure or ground state is in some doubt; see the notes after the results.", "structure": {"cell": {"a": 8.818, "b": 3.887, "c": 23.551, "beta": 109.1}, "sites": [["K", "4e", 0.0813, 0.0367, 0.1837], ["H", "4e", 0.4665, 0.7478, 0.7952], ["C", "4e", 0.2657, 0.5459, 0.8183], ["C", "4e", 0.3432, 0.0278, 0.6468], ["C", "4e", 0.3906, 0.1012, 0.372], ["C", "4e", 0.4473, 0.6089, 0.1137], ["C", "4e", 0.4942, 0.0804, 0.9739], ["O", "4e", 0.1236, 0.0341, 0.3113], ["O", "4e", 0.1994, 0.5474, 0.1285], ["O", "4e", 0.3074, 0.7413, 0.7827], ["O", "4e", 0.4041, 0.2262, 0.6931], ["S", "4e", 0.3091, 0.2027, 0.9217], ["S", "4e", 0.3377, 0.6848, 0.5472]], "relaxed_in": "r²SCAN+rVV10", "starting_structure": "a measured one from the Crystallography Open Database"}, "values": {"mean_charges_e": {"K": 0.89, "H": 0.66, "C": 0.58, "O": -1.26, "S": 0.28}, "charges_of_unlike_sites_e": {"C1": 1.78, "C2": 1.74, "C3": -0.16, "C4": -0.15, "C5": -0.3}, "mean_basin_volumes_Å3": {"K": 19.6, "H": 1.2, "C": 7.6, "O": 16.9, "S": 24.1}}, "ground_state": {"method": "r²SCAN+rVV10", "program": "our DFT code", "energy_above_hull_meV_per_atom": 195, "magnetic_order": "none"}, "notes_on_the_results": {"notes": ["The basins leave out 9% of the cell, where the density is under 0.001 electrons per bohr³.", "The remaining notes are on the crystal's structure and ground state.", "At its size, the gap in r²SCAN+rVV10 is typically 20 to 40% too narrow, by our tests, and can be under half the real one."]}, "run_times": {"this_property": ["Our DFT code, r²SCAN+rVV10 single point with Bader charges (52 atoms, 64 k-points): 47 s on 16 vCPUs (AMD EPYC)."]}}